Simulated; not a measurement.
{"formula": "Fr2TlYCl6", "space_group": "Fm-3m", "property": "relaxed structure and formation energy", "method": {"name": "r²SCAN+rVV10", "program": "our DFT code", "known_error": "On compounds with a large volume per atom in our tests, it missed measured formation enthalpies by 0.06 eV per atom and volumes by 1.7% on average."}, "notes": ["A learned potential took the relaxation's first steps, and DFT finished it. No distortion of lower symmetry was looked for, except any that an order of spins or orbitals brings, so the crystal may be unstable against one.", "The values with spin–orbit coupling rest on a further run, with no atom moved. All the others leave it out. In our tests on six compounds, our DFT code and VASP differed by 0.01 eV per atom on average in the coupling's effect on the formation energy.", "The hull is built from a list of measured and predicted phases of these elements, in the same method. Most of those were relaxed by a learned potential and then loosely by DFT, which in a few left the potential's cell as it was.", "Our list of phases has no other structure of this formula, so none was compared.", "Nearly all the compounds of Fr from which the hull is built are copies of like elements' compounds, so a missing competing phase is likelier than usual.", "Francium has no stable isotope, so this crystal is radioactive.", "The gap of a halide in r²SCAN+rVV10 is typically 25 to 35% too narrow, by our tests.", "With spin–orbit coupling a gap in r²SCAN+rVV10 is usually too narrow, so it needn't be nearer the real one than the gap without."], "structure": {"cell": {"a": 11.263}, "sites": [["Fr", "8c", 0.25, 0.25, 0.25], ["Tl", "4a", 0, 0, 0], ["Y", "4b", 0.5, 0.5, 0.5], ["Cl", "24e", 0.2678, 0, 0]], "relaxed_in": "r²SCAN+rVV10", "before_relaxation": {"source": "a guess, made by putting other elements into another crystal's structure, with its cell estimated from like compounds, by learned potentials and a fit to DFT's volumes", "space_group": "Fm-3m", "cell": {"a": 11.478}, "sites": [["Fr", "8c", 0.25, 0.25, 0.25], ["Tl", "4a", 0, 0, 0], ["Y", "4b", 0.5, 0.5, 0.5], ["Cl", "24e", 0.2686, 0, 0]]}}, "values": {"formation_energy_eV_per_atom": -2.283, "energy_above_hull_meV_per_atom": 19, "band_gap_eV": 4.42, "gap_is_direct": true, "least_direct_gap_eV": 4.42, "density_g_per_cm3": 4.43, "volume_Å3_per_atom": 35.72, "magnetic_order": "none", "formation_energy_with_spin_orbit_eV_per_atom": -2.264, "band_gap_with_spin_orbit_eV": 4.17, "least_direct_gap_with_spin_orbit_eV": 4.17, "dimensions_of_bonding": 3, "is_polar": false, "nearest_neighbours_Å": {"Y–Cl": 2.62, "Tl–Cl": 3.02, "Fr–Cl": 3.99}, "neighbours": {"Fr": "12 Cl at 3.99 Å [FrCl₁₂ cuboctahedron]", "Tl": "6 Cl at 3.02 Å [TlCl₆ octahedron]", "Y": "6 Cl at 2.62 Å [YCl₆ octahedron]", "Cl": "1 Y at 2.62 Å, 1 Tl at 3.02 Å and 4 Fr at 3.99 Å"}, "lowest_mixture_of_other_formulas": [{"formula": "Fr2YCl5", "space_group": "Pnma", "share_of_atoms": 0.8, "formation_energy_eV_per_atom": -2.573, "structure_is_by_analogy": true}, {"formula": "TlCl", "space_group": "Pm-3m", "share_of_atoms": 0.2, "formation_energy_eV_per_atom": -1.214, "structure_is_from": "the Materials Project"}], "energy_above_that_mixture_meV_per_atom": 19}, "notes_on_the_results": {"notes": ["Through its 6 Cl, Tl shares corners with 6 Y. Through its 6 Cl, Y shares corners with 6 Tl. That count leaves out Fr.", "The formation energy is relative to bcc Fr (a calculated form, as the solid has never been made), hcp Tl, hcp Y (ferromagnetic in r²SCAN+rVV10, unlike the real metal; the moments lower that metal by about 40 meV per Y atom) and Cl₂ molecules.", "The relaxed crystal is itself among the listed phases, one built by analogy with a form of Cs₂TlYCl₆.", "No moments survive from a start with parallel spins.", "The band gap is direct, at L."]}, "run_times": {"relaxation_and_ground_state": ["The learned potential PET-MAD, first guess at the structure, which DFT may not use (10 atoms): 13 s on 4 vCPUs (AMD EPYC).", "Our DFT code, r²SCAN+rVV10 single point, 2 runs (10 atoms): 28 s (16 k-points) and 76 s (3×3×3 k-mesh, spin-polarised) on 4 vCPUs (Intel Xeon).", "Our DFT code, r²SCAN+rVV10 relaxation (10 atoms, 3×3×3 k-mesh, 6 steps): 2.0 min on 4 vCPUs (Intel Xeon).", "Our DFT code, r²SCAN+rVV10 relaxation (10 atoms, 5×5×5 k-mesh, 2 steps): 11 s on 16 vCPUs (Intel Xeon).", "Our DFT code, r²SCAN+rVV10 single point with band energies, 2 runs (10 atoms, 3×3×3 k-mesh): 21 s (bands at 21 k-points) and 24 s (bands at 3 k-points) on 4 vCPUs (Intel Xeon).", "Our DFT code, r²SCAN+rVV10+SOC single point with band energies, 2 runs (10 atoms, 16 k-points): 31 s (bands at 7 k-points) and 41 s (with a search for the band edges over many further k-points) on 16 vCPUs.", "Together these used 41 vCPU-minutes."]}}